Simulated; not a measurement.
{"formula": "MgAg4Au5", "space_group": "P4/mmm", "property": "orbital make-up of the electronic states", "method": {"name": "r²SCAN, with Löwdin's projections of the states", "program": "our DFT code", "known_error": "In our tests on 61 crystals, our DFT code and VASP agreed within 0.05 eV on a centre and 1 point on a share nine times in ten, but another choice of orbitals often changes a share by 10 to 60% of itself, and typically moves a centre by 0.1 eV, or by 0.3 for an early metal's d and 0.7 for a metal's p."}, "notes": ["Our DFT code projects the states on free atoms' orbitals, made orthogonal by Löwdin's method, and our own script averages over energy, so counts and shares are approximate.", "A shell's centre is the mean energy of the middle 80% of its filled states, over all its element's atoms, and its marks are the means around their 10% and 90% points. Its count includes its share of the bonds, so a formally empty shell has one too.", "Energies are from the Fermi level, and states are counted down to −12 eV. A shell may have gaps between its marks, so its centre is a mean and needn't be a level. Weight in a distant band can pull a mark far out, and the centre too.", "Densities of states are of both spins, and are converged to about 5%, except beside narrow peaks and in dips. Those at the Fermi level are averaged over about 0.1 eV, so beside a steep edge they take in its tail.", "These states are calculated without spin–orbit coupling, which would split Au 5d."], "caution": "Some of these results are doubtful; see the notes after them.", "structure": {"cell": {"a": 3.468, "c": 14.594}, "sites": [["Mg", "1a", 0, 0, 0], ["Ag", "2g", 0, 0, 0.2007], ["Ag", "2g", 0, 0, 0.4002], ["Au", "1d", 0.5, 0.5, 0.5], ["Au", "2h", 0.5, 0.5, 0.0979], ["Au", "2h", 0.5, 0.5, 0.2997]], "relaxed_in": "r²SCAN", "starting_structure": "a calculated one from the Alexandria database"}, "values": {"filled_shells": {"Ag 4d": {"electrons_per_atom": 9.9, "centre_eV": -4.66, "lower_mark_eV": -6.2, "upper_mark_eV": -3.0}, "Au 5d": {"electrons_per_atom": 9.8, "centre_eV": -4.45, "lower_mark_eV": -6.1, "upper_mark_eV": -2.8}}, "states_at_the_fermi_level_per_eV_per_atom": 0.26, "mean_states_per_eV_per_atom_in_ranges_from_the_fermi_level": {"−1.5 to 0 eV": 0.25, "−0.3 to 0 eV": 0.26, "0 to 0.3 eV": 0.26, "0 to 1.5 eV": 0.26}, "shares_at_the_fermi_level_percent": {"Au 5d": 13, "Ag 4d": 7, "the rest": 80}, "states_at_the_fermi_level_per_eV_per_atom_of_its_element": {"Ag 4d": 0.043, "Au 5d": 0.068}}, "ground_state": {"method": "r²SCAN", "program": "our DFT code", "energy_above_hull_meV_per_atom": 35, "magnetic_order": "none"}, "notes_on_the_results": {"notes": ["Within 1.5 eV of the Fermi level the density of states, per eV and atom and averaged over about 0.1 eV, is highest (0.28) at +0.35 eV. Within 1.5 eV of the Fermi level it is lowest (0.22) at +1.30 eV.", "The rest of the states lies in shells that aren't named, such as most elements' outer s, or in no orbital, as between the atoms. At the Fermi level it is so large that the named shells are a poor description. Most metals' empty p shells aren't projected on, so their neighbours' counts and shares take in part of that weight."]}, "run_times": {"this_property": ["Our DFT code, r²SCAN single point with density of states (10 atoms, 300 k-points, 1,805-point k-mesh for the density of states): 15 s on 16 vCPUs (AMD EPYC)."]}}